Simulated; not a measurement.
{"formula": "RbPb2Br5", "space_group": "I4/mcm", "property": "relaxed structure and ground state", "method": {"name": "r²SCAN", "program": "ABINIT 10.8.3", "in_general": "The crystal is relaxed with density functional theory in ABINIT, a plane-wave PAW code, using r²SCAN, a meta-GGA functional, with spin. DFT starts from a learned potential's guess (PET-MAD or PET-OMat) where that lies near the starting structure, and from the starting structure too where the guess goes far. A few collinear magnetic orders are tried wherever a moment survives, and the relaxation keeps the starting symmetry unless such an order lowers it. All this is at 0 K, for perfectly ordered crystals, without zero-point energy, spin–orbit coupling, a Hubbard U or long-range dispersion forces. ABINIT's PAW files are the JTH set, which was made with PBE.", "caveats": ["Spin–orbit coupling, which is left out, may narrow this gap. In our tests on 186 insulators with lead, pooled over methods from PBE and r²SCAN to hybrids and G₀W₀, it took 0.3 eV off the gap in the median, and up to 1.4."]}, "structure": {"cell": {"a": 8.485, "c": 14.864}, "sites": [["Rb", "4a", 0, 0, 0.25], ["Pb", "8h", 0.1663, 0.6663, 0], ["Br", "4c", 0, 0, 0], ["Br", "16l", 0.1553, 0.6553, 0.3666]], "relaxed_in": "r²SCAN", "starting_structure": "a measured one from the Crystallography Open Database", "before_relaxation": {"space_group": "I4/mcm", "cell": {"a": 8.41, "c": 14.5}, "sites": [["Rb", "4a", 0, 0, 0.25], ["Pb", "8h", 0.158, 0.658, 0], ["Br", "4c", 0, 0, 0], ["Br", "16l", 0.163, 0.663, 0.365]]}}, "values": {"volume_Å3_per_atom": 33.44, "density_g_per_cm3": 5.58, "formation_energy_eV_per_atom": -1.33, "band_gap_eV": 3.41, "least_direct_gap_eV": 3.61, "magnetic_order": "none"}, "measured": ["Measured at an unlisted temperature: a = 8.410 Å and c = 14.500 Å (Journal of the Chemical Society, page 119, 1937; COD 1010211). Cells that old were often given in kX units, and so may be 0.2% too short. The relaxed volume is 4.3% larger. In the measured cell, the relaxed fractional coordinates put every atom within 0.10 Å of its measured place."], "notes_on_the_results": {"notes": ["Relaxed RbPb₂Br₅: space group I4/mcm, 16 atoms in the primitive cell, 33.44 Å³ per atom, 5.58 g/cm³", "Neighbours: Rb has 10 Br (8 at 3.65 and 2 at 3.72 Å). Pb has 8 Br (2 at 2.92, 2 at 3.16 and 4 at 3.37 Å). Br1 has 4 Pb at 3.16 Å and 2 Rb at 3.72 Å. Br2 has 3 Pb (1 at 2.92 and 2 at 3.37 Å) and 2 Rb at 3.65 Å. The shortest Pb–Pb distance is 3.99 Å.", "Formation energy: −1.330 eV per atom, from bcc Rb (space group Im-3m), fcc Pb (space group Fm-3m) and solid Br₂ (space group Cmce).", "Magnetism: no moments survive from a start with parallel spins.", "Band gap (r²SCAN): 3.41 eV, indirect, from a point near k = (0.55, 0, 0.04) to the zone-boundary point k = (0, 0, 1). The least direct gap is 3.61 eV, at the zone-boundary point k = (0, 0, 1). Spin–orbit coupling, which is left out, may narrow this gap. In our tests on 186 insulators with lead, pooled over methods from PBE and r²SCAN to hybrids and G₀W₀, it took 0.3 eV off the gap in the median, and up to 1.4. Here k is in the reciprocal axes of the conventional cell."]}, "run_times": {"this_calculation": ["ABINIT, r²SCAN single point, 2 runs (16 atoms): 7.3 min (36 k-points) and 13 min (16 k-points, spin-polarised, light settings) on 16 vCPUs.", "The learned potential PET-OMat, finite-difference Hessian to precondition DFT's relaxation (16 atoms): 9 s on 4 vCPUs (Intel Xeon).", "ABINIT, r²SCAN relaxation (16 atoms, 16 k-points, 3 steps): 16 min on 16 vCPUs (Intel Xeon).", "ABINIT, r²SCAN single point with band energies (16 atoms, 16 k-points, bands at 95 k-points): 17 min on 16 vCPUs (Intel Xeon).", "Together these used 14 vCPU-hours."]}}